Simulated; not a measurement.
{"material": "amorphous SiO₂/largely crystalline HfO₂ with an oxide layer of 75% Zr and 25% P", "family": "dipole layers between amorphous silica and largely crystalline hafnia", "design": {"dopant": "P", "codopant": "Zr", "share": 75}, "added_cations_1e14_per_cm2": {"P": 1.81, "Zr": 5.44}, "method": "Learned potentials made this structure. NEP89 quenched the two films, and PET-MAD relaxed them, and then, with every mass set to 25 u, melted the middle of the stack at 5000 K, held it at 3200 K for 4.5 ps, cooled it to 1400 K in 9 ps and then to 100 K, and relaxed it. r²SCAN at 500 eV (PAW, Γ point, dipole correction) then relaxed it for up to 12 steps, towards 0.12 eV/Å. Atoms tagged 0 stayed where the potentials put them, and those tagged 2 moved as one body. The undoped stacks' and crystalline oxides' values were calculated beforehand in the DFT code, with the same PAW files. A threshold shift is the vacuum step of a blank, which is the same stack with a layer of HfO₂, less this stack's. In trials with P alone, no chain of bonds joined the silica to the hafnia in 3 of 16 cells. The shift of such a cell is that of two separate faces with the oxide between them, and not of a bonded gate stack.", "check_against_measurements": "This method missed its check: for six elements, differences between mean shifts were 0.32 V off, where 0.25 was allowed and predicting no change gives 0.44. That supports a large change's direction, and not its size. The other quantities are unchecked. No measured shift was compared for P. No measured shift was compared for Zr.", "limits": "There is no silicon channel, gate metal or fixed charge, and the layer was put at the interface by hand. The potentials have no explicit long-range electrostatics. PET-MAD's energies favour large dipoles more than r²SCAN's do, so it probably exaggerates differences between layers. The slab's free faces can set its gap. The melt's height is fixed by an assumed volume for each oxide, which the added thickness mostly repeats.", "note": "This is one small glass. Its step scatters from glass to glass by 0.6 to 1.2 V, depending on the layer, so only the mean of many is a prediction. A state's shares are as the DFT code divides it among the atoms, and another division would give other shares.", "zero_of_the_shifts": "The blank only adds HfO₂ to HfO₂, which should shift nothing, yet its vacuum step lies 0.26 ± 0.05 V from that of the stack with no layer, for an unknown cause. So the zero of these shifts is unsure by about that much, and those from the blank were mostly more negative than the measured ones. This layer's mean shift is negative from the blank and positive from the stack with no layer, so the calculation doesn't show which way it moves a threshold.", "threshold_shift_of_all_cells_V": {"mean": -0.114, "standard_error": 0.075, "cells": 125, "mean_from_the_stack_with_no_layer": 0.138}, "r2SCAN": {"vacuum_step_hafnia_less_silica_eV": -0.985, "slab_gap_eV": 4.262, "highest_filled_state_shares": {"Si": 0.0, "O": 0.95, "Hf": 0.05, "Zr": 0.0, "P": 0.0}, "lowest_empty_state_shares": {"Si": 0.01, "O": 0.34, "Hf": 0.04, "Zr": 0.61, "P": 0.0}, "threshold_shift_V": -0.62, "largest_force_left_eV_per_angstrom": 0.065, "dopants": {"P": {"effective_coordination_number": 3.99, "oxygen_bond_angstrom": 1.54, "share_of_its_oxygens_on_Si": 0.12, "share_of_its_oxygens_on_Hf": 0.38}, "Zr": {"effective_coordination_number": 4.74, "oxygen_bond_angstrom": 2.041, "share_of_its_oxygens_on_Si": 0.25, "share_of_its_oxygens_on_Hf": 0.46}}, "Si_O_Si_bridges": 44, "oxygens_on_one_Si": 8, "O_O_bonds": 0}, "structure_from_the_learned_potentials": {"cell_angstrom": [10.5, 10.5, 30.0], "elements": "Si Si O O Si O O Si O Si Si Si O O O O Si Si O O O O Si O O O O O Si O Si O O O O O Si O Si O Si O O O O O O O O O Si O Si Si Si Si O Si O O O O O Si Si O O O O O O Si O Hf O Hf O O O O O O O O O Hf O Hf Hf O O O O O O Hf Hf O Hf Hf O O O O O O Hf Hf O Hf Hf Hf O O Hf O Hf O O Hf O Hf O O Hf Hf O Hf O O O O O O Hf O O O O Hf O Hf O O Zr Zr P Zr O O Zr Zr O O O O Zr O O O P O O O O O O O O", "tags": "0110000100011010001011010101101001010110101110000001011100011110110101012221211111212112122112121111211222211121222122222222121122211122112211111111111111111111111111111", "positions_angstrom": [[4.136, 7.156, 6.586], [10.132, 9.707, 13.633], [7.331, 1.944, 10.883], [8.192, 3.64, 8.904], [0.783, 10.255, 6.238], [3.46, 0.611, 9.27], [5.888, 6.121, 8.805], [5.704, 8.774, 11.723], [10.328, 5.417, 8.183], [1.398, 2.364, 6.732], [1.23, 7.497, 6.157], [8.114, 7.412, 13.091], [0.171, 9.41, 12.106], [1.045, 3.868, 6.308], [2.193, 3.21, 9.897], [9.166, 0.664, 9.103], [3.33, 0.616, 7.663], [4.938, 7.411, 9.202], [7.191, 8.11, 11.932], [4.761, 0.127, 7.124], [5.688, 1.519, 13.217], [10.382, 5.632, 14.69], [5.347, 4.935, 7.783], [3.044, 10.301, 11.939], [4.253, 4.158, 8.692], [6.311, 7.178, 17.102], [7.31, 9.97, 7.339], [1.43, 6.055, 9.863], [0.79, 8.386, 11.037], [4.71, 5.647, 6.467], [8.573, 2.226, 9.847], [0.608, 2.029, 8.113], [0.932, 1.259, 5.603], [1.208, 0.974, 10.548], [3.703, 7.352, 8.145], [3.386, 4.987, 11.2], [5.804, 9.42, 7.408], [4.735, 2.561, 10.892], [10.067, 5.062, 13.224], [8.168, 1.87, 6.958], [0.876, 2.297, 9.724], [9.794, 10.191, 6.834], [0.725, 2.31, 14.953], [2.198, 2.196, 18.749], [4.71, 9.074, 18.884], [0.265, 6.257, 5.714], [1.03, 7.616, 7.787], [5.348, 8.243, 6.339], [2.071, 10.156, 7.256], [5.714, 8.797, 8.911], [7.937, 3.423, 7.331], [9.99, 2.782, 10.429], [8.584, 0.428, 7.581], [2.481, 0.014, 10.443], [3.728, 3.687, 10.185], [1.94, 5.763, 11.353], [6.418, 3.913, 7.154], [10.377, 4.962, 6.621], [2.784, 7.264, 5.729], [4.782, 7.708, 10.805], [1.836, 9.079, 10.022], [9.088, 6.198, 12.525], [9.446, 3.531, 13.418], [0.256, 6.779, 8.952], [5.86, 1.476, 11.586], [8.959, 8.606, 13.831], [2.973, 2.084, 7.033], [10.097, 7.731, 10.093], [0.846, 8.879, 5.387], [1.801, 7.367, 11.954], [8.918, 4.305, 6.376], [9.733, 2.242, 14.395], [3.625, 0.346, 24.549], [10.244, 7.344, 23.086], [6.111, 2.094, 22.785], [8.616, 5.63, 20.429], [6.108, 5.594, 22.793], [7.491, 0.609, 20.154], [7.212, 5.566, 18.966], [7.494, 7.369, 20.668], [4.724, 5.5, 18.978], [1.894, 5.619, 19.023], [0.859, 9.092, 22.793], [4.748, 7.352, 20.877], [0.857, 5.595, 22.799], [3.361, 5.629, 20.471], [0.578, 7.494, 17.075], [2.332, 2.095, 24.177], [6.016, 3.922, 19.306], [8.873, 3.843, 24.554], [8.834, 2.1, 22.59], [5.036, 2.122, 18.995], [9.953, 0.338, 20.983], [3.587, 2.101, 22.593], [7.504, 3.733, 20.652], [10.244, 3.844, 23.082], [3.526, 2.063, 20.434], [2.324, 3.786, 20.735], [0.125, 5.554, 16.621], [8.744, 2.106, 20.515], [6.109, 9.093, 22.79], [1.224, 0.348, 17.096], [5.905, 0.505, 16.741], [3.585, 9.092, 22.597], [3.622, 3.844, 24.552], [8.831, 5.593, 22.597], [2.33, 5.593, 24.182], [3.425, 9.097, 20.447], [2.03, 9.051, 18.726], [8.548, 9.163, 20.421], [2.33, 9.092, 24.181], [0.786, 0.319, 19.227], [8.873, 0.347, 24.544], [8.872, 7.344, 24.555], [7.58, 9.092, 24.178], [10.022, 3.94, 20.919], [10.248, 0.344, 23.077], [6.432, 3.843, 24.603], [3.582, 5.593, 22.596], [7.581, 2.095, 24.174], [3.622, 7.343, 24.55], [4.997, 0.345, 23.079], [6.434, 0.346, 24.603], [1.182, 3.842, 24.609], [6.064, 7.323, 19.123], [7.579, 5.593, 24.18], [7.658, 2.903, 18.015], [0.854, 3.845, 19.348], [1.184, 0.345, 24.604], [1.182, 7.346, 24.613], [6.431, 7.344, 24.606], [2.239, 0.356, 20.601], [4.751, 0.305, 20.877], [2.593, 7.353, 14.701], [4.994, 3.844, 23.078], [8.834, 9.09, 22.595], [4.795, 3.833, 20.955], [9.989, 7.301, 20.904], [0.86, 2.096, 22.79], [4.994, 7.342, 23.079], [2.228, 7.422, 20.716], [0.765, 7.382, 19.286], [10.036, 9.16, 19.081], [9.948, 5.66, 18.811], [6.48, 5.87, 15.79], [4.934, 1.029, 15.143], [7.845, 3.395, 16.579], [3.005, 8.992, 13.461], [0.622, 3.734, 17.281], [3.658, 2.3, 15.83], [1.847, 2.236, 16.595], [5.944, 0.163, 18.761], [0.93, 9.43, 14.582], [8.643, 2.374, 15.698], [8.514, 4.807, 16.469], [7.197, 6.708, 14.206], [1.893, 8.966, 16.518], [4.495, 5.806, 15.358], [4.921, 8.708, 13.151], [9.533, 0.737, 13.768], [3.194, 6.445, 15.827], [0.916, 4.937, 12.3], [6.448, 3.68, 15.987], [10.155, 2.046, 19.105], [7.238, 9.043, 18.851], [3.469, 10.032, 15.14], [3.359, 7.485, 16.953], [2.189, 5.357, 16.163], [5.78, 10.35, 11.218]]}, "structure_after_r2SCAN": {"cell_angstrom": [10.5, 10.5, 30.0], "elements": "Si Si O O Si O O Si O Si Si Si O O O O Si Si O O O O Si O O O O O Si O Si O O O O O Si O Si O Si O O O O O O O O O Si O Si Si Si Si O Si O O O O O Si Si O O O O O O Si O Hf O Hf O O O O O O O O O Hf O Hf Hf O O O O O O Hf Hf O Hf Hf O O O O O O Hf Hf O Hf Hf Hf O O Hf O Hf O O Hf O Hf O O Hf Hf O Hf O O O O O O Hf O O O O Hf O Hf O O Zr Zr P Zr O O Zr Zr O O O O Zr O O O P O O O O O O O O", "tags": "0110000100011010001011010101101001010110101110000001011100011110110101012221211111212112122112121111211222211121222122222222121122211122112211111111111111111111111111111", "positions_angstrom": [[4.136, 7.156, 6.586], [10.162, 9.692, 13.496], [7.355, 1.958, 10.823], [8.192, 3.64, 8.904], [0.783, 10.255, 6.238], [3.46, 0.611, 9.27], [5.888, 6.121, 8.805], [5.756, 8.822, 11.635], [10.328, 5.417, 8.183], [1.398, 2.364, 6.732], [1.23, 7.497, 6.157], [8.161, 7.395, 12.886], [0.194, 9.437, 11.973], [1.045, 3.868, 6.308], [2.203, 3.207, 9.895], [9.166, 0.664, 9.103], [3.33, 0.616, 7.663], [4.938, 7.411, 9.202], [7.24, 8.142, 11.755], [4.761, 0.127, 7.124], [5.793, 1.545, 13.106], [10.396, 5.681, 14.452], [5.347, 4.935, 7.783], [3.086, 10.366, 11.885], [4.253, 4.158, 8.692], [6.454, 7.253, 16.783], [7.31, 9.97, 7.339], [1.481, 6.083, 9.805], [0.822, 8.373, 10.973], [4.71, 5.647, 6.467], [8.601, 2.229, 9.818], [0.608, 2.029, 8.113], [0.932, 1.259, 5.603], [1.189, 0.957, 10.508], [3.703, 7.352, 8.145], [3.422, 5.006, 11.164], [5.804, 9.42, 7.408], [4.754, 2.573, 10.844], [10.058, 5.053, 13.023], [8.168, 1.87, 6.958], [0.885, 2.302, 9.718], [9.794, 10.191, 6.834], [0.785, 2.322, 14.655], [2.369, 2.224, 18.438], [4.895, 9.109, 18.568], [0.265, 6.257, 5.714], [1.03, 7.616, 7.787], [5.348, 8.243, 6.339], [2.071, 10.156, 7.256], [5.714, 8.797, 8.911], [7.937, 3.423, 7.331], [10.005, 2.796, 10.412], [8.584, 0.428, 7.581], [2.473, 0.015, 10.414], [3.736, 3.689, 10.176], [1.97, 5.765, 11.294], [6.418, 3.913, 7.154], [10.377, 4.962, 6.621], [2.784, 7.264, 5.729], [4.769, 7.731, 10.8], [1.892, 9.063, 9.983], [9.115, 6.186, 12.275], [9.42, 3.534, 13.222], [0.256, 6.779, 8.952], [5.894, 1.493, 11.488], [9.004, 8.564, 13.671], [2.973, 2.084, 7.033], [10.099, 7.739, 10.062], [0.846, 8.879, 5.387], [1.807, 7.356, 11.904], [8.918, 4.305, 6.376], [9.771, 2.233, 14.165], [3.855, 0.384, 24.219], [10.475, 7.382, 22.755], [6.341, 2.133, 22.455], [8.796, 5.659, 20.116], [6.339, 5.632, 22.462], [7.696, 0.63, 19.885], [7.398, 5.606, 18.631], [7.702, 7.401, 20.344], [4.904, 5.525, 18.63], [2.078, 5.634, 18.731], [1.09, 9.13, 22.463], [4.961, 7.379, 20.545], [1.087, 5.633, 22.468], [3.57, 5.656, 20.145], [0.713, 7.498, 16.816], [2.562, 2.133, 23.847], [6.197, 3.961, 18.982], [9.104, 3.881, 24.224], [9.064, 2.138, 22.26], [5.21, 2.171, 18.687], [10.161, 0.379, 20.66], [3.817, 2.139, 22.263], [7.691, 3.786, 20.34], [10.475, 3.882, 22.752], [3.715, 2.104, 20.11], [2.526, 3.809, 20.429], [0.223, 5.569, 16.369], [8.923, 2.156, 20.196], [6.34, 9.131, 22.46], [1.316, 0.374, 16.831], [6.06, 0.538, 16.507], [3.816, 9.13, 22.266], [3.853, 3.882, 24.222], [9.062, 5.631, 22.267], [2.561, 5.631, 23.852], [3.625, 9.128, 20.132], [2.209, 9.091, 18.444], [8.75, 9.202, 20.107], [2.561, 9.131, 23.85], [0.966, 0.357, 18.949], [9.104, 0.385, 24.214], [9.102, 7.382, 24.225], [7.81, 9.13, 23.848], [10.22, 3.97, 20.6], [10.478, 0.382, 22.747], [6.662, 3.881, 24.273], [3.812, 5.631, 22.265], [7.812, 2.133, 23.844], [3.852, 7.381, 24.22], [5.228, 0.383, 22.749], [6.665, 0.384, 24.273], [1.412, 3.88, 24.279], [6.262, 7.375, 18.809], [7.81, 5.631, 23.85], [7.844, 2.87, 17.804], [1.051, 3.862, 19.049], [1.415, 0.383, 24.273], [1.412, 7.384, 24.283], [6.662, 7.383, 24.276], [2.454, 0.394, 20.293], [4.973, 0.339, 20.538], [2.705, 7.347, 14.502], [5.224, 3.882, 22.748], [9.064, 9.128, 22.265], [4.999, 3.891, 20.627], [10.196, 7.32, 20.593], [1.09, 2.134, 22.46], [5.225, 7.38, 22.749], [2.441, 7.452, 20.403], [0.959, 7.397, 19.001], [10.226, 9.186, 18.775], [10.123, 5.685, 18.508], [6.569, 5.851, 15.579], [5.025, 0.98, 14.946], [7.959, 3.371, 16.366], [3.08, 8.994, 13.331], [0.735, 3.742, 16.993], [3.749, 2.29, 15.554], [1.932, 2.242, 16.291], [6.132, 0.206, 18.523], [0.981, 9.424, 14.408], [8.708, 2.336, 15.473], [8.631, 4.769, 16.215], [7.232, 6.637, 13.947], [2.011, 8.986, 16.313], [4.589, 5.777, 15.145], [5.036, 8.832, 13.094], [9.541, 0.714, 13.587], [3.297, 6.428, 15.62], [0.931, 4.882, 12.151], [6.527, 3.66, 15.868], [10.34, 2.075, 18.798], [7.426, 9.086, 18.552], [3.517, 10.009, 15.015], [3.466, 7.443, 16.755], [2.275, 5.338, 15.891], [5.803, 10.382, 11.096]]}, "run_times": ["melt and quench of 2 cells with the learned potential PET-MAD, 64 runs (169 atoms): 2,249 to 5,240 s each on 4 vCPUs (AMD EPYC, Intel Xeon).", "r²SCAN relaxation, 126 runs (169 atoms): 118 to 813 s each on 16 vCPUs (AMD EPYC, Intel Xeon).", "HSE06 single point, 3 runs (169 atoms): 500 to 731 s each on 16 vCPUs (AMD EPYC)."]}